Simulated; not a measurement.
{"formula": "Cd2SnSiAs4", "space_group": "I-4", "property": "Seebeck coefficient against doping and temperature", "of": {"carriers": "electrons"}, "method": {"name": "Boltzmann equation at a constant relaxation time, on r²SCAN's bands with spin–orbit coupling and without rVV10", "program": "The DFT code and BoltzTraP2 26.3.1", "known_error": "In our tests on 18 doped crystals with gaps under 1 eV in r²SCAN, it missed 76 measured coefficients by 24 μV/K in the median, and nine in ten by under 100."}, "notes": ["BoltzTraP2 interpolated the bands from 278 k-points that symmetry leaves distinct, and misses further points near the edges by about 3 meV.", "The undoped values hang on the gap, and the coefficient above all on the assumption that electrons and holes have the same relaxation time. At 300 and 600 K they hold only for a perfect crystal, since a real one's defects can outnumber so few carriers. At 300 K the coefficient can be tens of μV/K off, since the sums count no state over 18 kT from the Fermi level.", "Each mass is that of one parabolic band with as many electrons and the same conductivity or Seebeck coefficient. Those are of the electrons alone, and count the undoped crystal's own among them.", "The values without an axis are for grains of all orientations side by side.", "While one sign of carrier conducts, the coefficient depends on how the relaxation time changes with energy, and not on its length. The second set of values has scattering in proportion to the density of states, which in doped crystals missed measurements by more, nearly always falling short, and sometimes had the wrong sign.", "Doping only moves the Fermi level in the static crystal's bands, which is crude at 10²¹ per cm³. Phonon drag and polarons are left out, and whether the crystal can be so doped or so heated isn't calculated."], "caution": "Some of these results are doubtful; see the notes after them.", "structure": {"cell": {"a": 6, "c": 11.447}, "sites": [["Cd", "2a", 0, 0, 0], ["Cd", "2c", 0, 0.5, 0.25], ["Sn", "2b", 0, 0, 0.5], ["Si", "2d", 0, 0.5, 0.75], ["As", "8g", 0.2279, 0.2697, 0.6333]], "relaxed_in": "r²SCAN+rVV10", "starting_structure": "a calculated one, made by putting other elements into a structure from the Materials Project or the Crystallography Open Database and relaxing it with the learned potential PET-OMat"}, "values": {"net_doping_per_cm3": [1e+18, 1e+19, 1e+20, 1e+21], "seebeck_coefficient_microvolt_per_K": {"300 K": [-134, -43, null, null], "600 K": [-219, -85, null, null], "900 K": [-245, -128, null, null]}, "seebeck_coefficient_with_scattering_by_density_of_states_microvolt_per_K": {"300 K": [-82, -8, null, null], "600 K": [-151, -25, null, null], "900 K": [-188, -49, null, null]}, "seebeck_coefficient_by_axis_microvolt_per_K": {"a": {"300 K": [-134, -43, null, null], "600 K": [-220, -86, null, null], "900 K": [-248, -130, null, null]}, "c": {"300 K": [-133, -41, null, null], "600 K": [-217, -83, null, null], "900 K": [-240, -125, null, null]}}, "conductivity_over_relaxation_time_1e18_per_ohm_m_s": {"300 K": [0.46, 3.1, null, null], "600 K": [0.4, 2.9, null, null], "900 K": [0.41, 2.7, null, null]}, "conductivity_over_relaxation_time_by_axis_1e18_per_ohm_m_s": {"a": {"300 K": [0.46, 3.1, null, null], "600 K": [0.4, 3.0, null, null], "900 K": [0.42, 2.7, null, null]}, "c": {"300 K": [0.46, 3.0, null, null], "600 K": [0.39, 2.8, null, null], "900 K": [0.4, 2.6, null, null]}}, "undoped_seebeck_coefficient_microvolt_per_K": {"300 K": -701, "600 K": -335, "900 K": -216}, "undoped_seebeck_coefficient_with_scattering_by_density_of_states_microvolt_per_K": {"300 K": -873, "600 K": -413, "900 K": -257}, "undoped_seebeck_coefficient_by_axis_microvolt_per_K": {"a": {"300 K": -725, "600 K": -344, "900 K": -223}, "c": {"300 K": -655, "600 K": -319, "900 K": -200}}, "undoped_conductivity_over_relaxation_time_1e18_per_ohm_m_s": {"300 K": 3.3e-05, "600 K": 0.019, "900 K": 0.2}, "undoped_conductivity_over_relaxation_time_by_axis_1e18_per_ohm_m_s": {"a": {"300 K": 3.2e-05, "600 K": 0.019, "900 K": 0.2}, "c": {"300 K": 3.4e-05, "600 K": 0.019, "900 K": 0.2}}, "undoped_carriers_of_each_sign_per_cm3": {"300 K": 58000000000000.0, "600 K": 3.9e+16, "900 K": 5e+17}, "fermi_level_above_the_conduction_band_bottom_eV": {"300 K": [0.06, 0.25, null, null], "600 K": [0.02, 0.23, null, null], "900 K": [-0.03, 0.2, null, null]}, "conductivity_mass_in_electron_masses": {"300 K": [0.062, 0.091, null, null], "600 K": [0.071, 0.096, null, null], "900 K": [0.083, 0.11, null, null]}, "seebeck_mass_in_electron_masses": {"300 K": [0.052, 0.066, null, null], "600 K": [0.057, 0.069, null, null], "900 K": [0.064, 0.076, null, null]}, "highest_power_factor_over_relaxation_time_1e10_W_per_m_K2_s": {"300 K": 0.82, "600 K": 2.3, "900 K": 7.1}, "doping_at_that_power_factor_per_cm3": {"300 K": 1e+18, "600 K": 4e+18, "900 K": 6e+19}, "seebeck_coefficient_at_that_power_factor_microvolt_per_K": {"300 K": -136, "600 K": -130, "900 K": -86}, "with_a_coefficient_of_at_least_100_microvolt_per_K": {"highest_power_factor_over_relaxation_time_1e10_W_per_m_K2_s": {"900 K": 4.6}, "doping_at_that_power_factor_per_cm3": {"900 K": 2e+19}, "seebeck_coefficient_at_that_power_factor_microvolt_per_K": {"900 K": -101}}, "gap_of_these_bands_eV": 0.53}, "ground_state": {"method": "r²SCAN+rVV10", "program": "dft", "energy_above_hull_meV_per_atom": 2, "magnetic_order": "none"}, "notes_on_the_results": {"notes": ["The undoped crystal's own electrons and holes change the coefficient by 10 μV/K or more up to 10¹⁸ per cm³ at 900 K, and the second set's often at heavier doping and lower temperature too. Those values hang on the gap, and on giving electrons and holes the same relaxation time. r²SCAN usually makes a gap too narrow. HSE06 gives these bands a gap of 0.89 eV.", "The bands have a gap of 0.53 eV, against a gap of 0.60 eV without spin–orbit coupling.", "Within 0.3 eV of their bottom, the conduction bands have minima at Γ (one valley).", "A null Seebeck coefficient at one doping is where the Fermi level would lie over 0.5 eV beyond the gap, which wasn't calculated.", "The highest power factor is sought among the dopings of 10¹⁷ to 10²¹ per cm³ that give the coefficient the carriers' own sign, and leave the Fermi level within 0.5 eV of the gap. At 900 K it is still rising at one of those limits. At 900 K its coefficient is under 100 μV/K in size, so the carriers' own conduction of heat would leave a poor thermoelectric.", "The remaining notes are on the crystal's structure and ground state.", "At its size, the gap in r²SCAN+rVV10 is typically 20 to 40% too narrow, by our tests, and can be under half the real one."]}, "run_times": {"this_property": ["r²SCAN single point, 2 runs (8 atoms): 10 s (4×4×4 k-mesh) and 17 s (200 k-points) on 4 vCPUs (AMD EPYC).", "r²SCAN single point with band energies, 2 runs (8 atoms, 5×5×5 k-mesh): 11 s (bands at 3 k-points) and 34 s (bands at 97 k-points) on 4 vCPUs (AMD EPYC).", "r²SCAN+SOC single point with band energies, 4 runs (8 atoms, 5×5×5 k-mesh): from 20 s (bands at 21 k-points) to 57 s (bands at 145 k-points) on 16 vCPUs (AMD EPYC), summing to 2.4 min.", "BoltzTraP2, band interpolation and Boltzmann transport (8 atoms, 12 bands, 278 irreducible k-points): 10 s on 4 vCPUs (AMD EPYC).", "BoltzTraP2, band interpolation and search for valleys (8 atoms, 12 bands, 278 irreducible k-points): 10 s on 4 vCPUs (AMD EPYC).", "Together these used 45 vCPU-minutes."]}}